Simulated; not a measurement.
{"formula": "RbCl", "space_group": "Fm-3m", "property": "the elastic constants, and the bulk, shear and Young's moduli", "method": {"name": "small strains, starting from the crystal as relaxed in rVV10", "program": "VASP 6.6.1", "run_in": "rVV10", "as_run": ["VASP strained the relaxed crystal, in rVV10."], "in_general": "The cell is strained slightly along each independent direction, its atoms are relaxed, and the elastic constants are read from the stresses, in the ground state's own method and magnetic order. The moduli are Hill's means for a dense polycrystal at 0 K. They say how a perfect crystal gives at first, and nothing of when it yields or breaks. Our DFT code, VASP or ABINIT gives the forces and stresses, and our own scripts fit the constants to them. Outside our DFT code they also relax the atoms, and they correct VASP's stress for its cutoff."}, "notes": ["VASP strained the relaxed crystal, in rVV10."], "caution": "Some of these results are doubtful; see the notes after them.", "structure": {"cell": {"a": 6.549}, "sites": [["Rb", "4a", 0, 0, 0], ["Cl", "4b", 0.5, 0.5, 0.5]], "relaxed_in": "rVV10", "starting_structure": "a measured one from the Crystallography Open Database"}, "values": {"bulk_modulus_in_GPa": 19, "shear_modulus_in_GPa": 9, "Young's_modulus_in_GPa": 23}, "notes_on_the_results": {"notes": ["Elastic constants in GPa (atoms relaxed under strains of about 1%): C₁₁ = 47.8, C₁₂ = 4.8, C₄₄ = 4.4.", "A polycrystal, by Hill's mean: bulk modulus 19.1 GPa, shear modulus 8.8 GPa, Young's modulus 23.0 GPa, Poisson's ratio 0.30. The crystal is so anisotropic that the mean is only a rough guide, since Reuss's and Voigt's bounds put the shear modulus between 6.4 and 11.2 GPa."]}, "run_times": {"this_calculation": ["The learned potential PET-OMat, finite-difference Hessian to precondition DFT's relaxation, 2 runs (2 atoms): 1 s each on 4 vCPUs (AMD EPYC).", "VASP, rVV10 relaxation in a fixed cell for the elastic constants, 2 runs (2 atoms, 7×7×7 k-mesh, 1 step): 22 to 24 s each on 16 vCPUs (AMD EPYC).", "Together these used 12 vCPU-minutes."]}}